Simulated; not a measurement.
{"formula": "C13H16N4O7", "space_group": "P-1", "property": "band gap", "method": {"name": "HSE06, without phonons or spin–orbit coupling, but for the values that name the coupling", "program": "dft", "known_error": "In our tests on crystals of molecules or rare-gas atoms, HSE06's gap was 2 to 4.6 eV narrower than our G₀W₀'s and 3.8 narrower than one measured band gap, though 0.3 above one edge of absorption."}, "notes": ["HSE06's band edges were sought on its k-mesh, at points where the ground state's bands lie at or near their edges, and where its own levels pointed to a narrower gap. So a place that symmetry doesn't fix is usually taken from those bands, and is only rough.", "Coordinates of k are in the reciprocal axes of the conventional cell."], "structure": {"cell": {"a": 6.59, "b": 7.768, "c": 14.313, "alpha": 83.39, "beta": 88.45, "gamma": 76.98}, "sites": [["C", "2i", 0.0408, 0.1564, 0.2449], ["C", "2i", 0.1371, 0.1449, 0.4045], ["C", "2i", 0.1425, 0.2348, 0.4839], ["C", "2i", 0.149, 0.365, 0.6598], ["C", "2i", 0.2036, 0.6719, 0.0222], ["C", "2i", 0.2109, 0.7673, 0.0978], ["C", "2i", 0.2266, 0.1316, 0.564], ["C", "2i", 0.2634, 0.3814, 0.9557], ["C", "2i", 0.2667, 0.4874, 0.0366], ["C", "2i", 0.282, 0.6755, 0.1838], ["C", "2i", 0.2961, 0.8794, 0.4813], ["C", "2i", 0.3463, 0.4902, 0.1907], ["C", "2i", 0.4366, 0.3871, 0.2817], ["H", "2i", -0.0179, 0.3916, 0.6458], ["H", "2i", 0.0379, 0.953, 0.7403], ["H", "2i", 0.0467, 0.7395, 0.8051], ["H", "2i", 0.0816, 0.3758, 0.4809], ["H", "2i", 0.1544, 0.7374, 0.9531], ["H", "2i", 0.1654, 0.9114, 0.089], ["H", "2i", 0.1993, 0.1084, 0.2204], ["H", "2i", 0.177, 0.3789, 0.7327], ["H", "2i", 0.2236, 0.4537, 0.6133], ["H", "2i", 0.2932, 0.7446, 0.2444], ["H", "2i", 0.3306, 0.1365, 0.9245], ["H", "2i", 0.3749, 0.8768, 0.6245], ["H", "2i", 0.3739, 0.6469, 0.4247], ["H", "2i", 0.4052, 0.9199, 0.8093], ["H", "2i", 0.4514, 0.6396, 0.5441], ["H", "2i", 0.4966, 0.8778, 0.9073], ["O", "2i", 0.0471, 0.2429, 0.3287], ["O", "2i", 0.2175, 0.4508, 0.8762], ["O", "2i", 0.2429, 0.1823, 0.6476], ["O", "2i", 0.3163, 0.2077, 0.9802], ["O", "2i", 0.3936, 0.9668, 0.8701], ["O", "2i", 0.418, 0.4697, 0.3531], ["O", "2i", 0.4741, 0.7748, 0.7182], ["N", "2i", 0.211, 0.9719, 0.4022], ["N", "2i", 0.3054, 0.9553, 0.5618], ["N", "2i", 0.3381, 0.3979, 0.1186], ["N", "2i", 0.3739, 0.7065, 0.4844]], "relaxed_in": "r²SCAN+rVV10", "starting_structure": "a measured one from the Crystallography Open Database"}, "values": {"band_gap_eV": 4.28, "gap_type": "indirect", "valence_top_at": "near k = (−0.08, 0.17, 0.08)", "conduction_bottom_at": "zone-boundary point k = (0.5, 0.5, 0)", "least_direct_gap_eV": 4.32, "least_direct_gap_at": "near k = (0.22, −0.13, 0.36)", "band_gap_with_spin_orbit_eV": 4.28}, "ground_state": {"method": "r²SCAN+rVV10", "program": "dft", "energy_above_hull_meV_per_atom": 194, "band_gap_eV": 3.35, "magnetic_order": "none"}, "notes_on_the_results": {"notes": ["Spin–orbit coupling doesn't change the gap in r²SCAN on this structure, and so is taken not to change HSE06's.", "The remaining notes are on the crystal's structure and ground state.", "Its volume ends 5% smaller than in the measured structure from which it began. The calculation leaves out thermal and zero-point expansion."]}, "run_times": {"this_property": ["HSE06 single point with band energies (80 atoms, 12 k-points, bands at 8 k-points): 54 s on 32 vCPUs (Intel Xeon).", "r²SCAN single point, 2 runs (80 atoms): 17 s (18 k-points) and 29 s (60 k-points) on 16 vCPUs.", "r²SCAN single point with band energies, 2 runs (80 atoms, 18 k-points): 52 s (bands at 71 k-points) and 54 s (bands at 52 k-points) on 16 vCPUs (Intel Xeon).", "r²SCAN+SOC single point with band energies (80 atoms, 18 k-points, with a search for the band edges over many further k-points): 39 s on 16 vCPUs (Intel Xeon).", "Together these used 80 vCPU-minutes.", "Of these, the runs added for a study of the band edges with spin–orbit coupling (methods run: r²SCAN, r²SCAN+SOC) used 51 vCPU-minutes.", "A calculation may also rest on runs that weren't added for it."]}}